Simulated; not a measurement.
{"what": "the O 1s XPS line, atom by atom", "series": ["the O 1s line in this stack, by the atom's bonds and depth, with typical atoms of the commonest and the most unlike bondings", "the core lines of amorphous HfO₂ between electrodes, by the electrode", "the O 1s line of O in each bonding at an interface, from that of the amorphous HfO₂ there, by the stack"], "stack": "amorphous HfO₂ between Pt(111) electrodes", "model": "The clean cell has 213 atoms and an area of 101 Å², with sides of 10.0 and 10.0 Å. It repeats the electrode and the oxide with no vacuum, so it's a shorted capacitor with two interfaces, whose outer planes of metal are 19.1 Å apart. The electrode is 5 atomic planes of fcc Pt(111). It has r²SCAN's lattice. The oxide has its exact formula, with no further oxygen for the electrode. So thin a glass lies partly in layers along the electrodes. The learned potential PET-MAD melted the oxide and cooled it over 19 ps to its bulk's density, with springs that kept the electrode whole and the layers from mixing. r²SCAN took the lowest of 3 such stacks, tried 28 local disturbances on it (none of the last round lowered it by over 0.06 eV), and relaxed its atoms and period. It is one model, and a real interface has many structures. A barrier comes from a straight line through the oxide's inner potentials, extended towards the metal, though in a glass they can bend. ", "method": "XPS binding energies by ΔSCF in VASP 6.6.1, with plane waves to 420 eV and PAW potentials, in the meta-GGA r²SCAN, the meta-GGA LAK and the GGA PBEsol, each self-consistent. A binding energy is the total energy with one core electron taken from one atom, less the ground state's, with the atoms held. The valence electrons relax about the hole. The hole is spherical and has no spin, and the other core electrons are frozen, so there are no multiplets, spin–orbit splittings, satellites or widths. The structures were relaxed beforehand in our DFT code's r²SCAN. The runs have the one k-point (¼, ¼, 0), 0.2 eV of Gaussian smearing and no spin. The electron goes to the Fermi level, so the cell stays neutral. The hole's periodic images are removed by this study's own model of a Gaussian charge between grounded plates, with the oxide's calculated optical permittivity. The metal's electrons screen the hole, partly on its own atom, whose gain is counted in the bands within about 1 eV of the Fermi level. Holes are made only in the metal and within about 5.5 Å of it, since in so small a cell a further one and its images can pull the oxide's conduction band down to the Fermi level. The PAW files are Hf_sv_GW, O and Pt_sv_GW. Where mixing didn't settle, a run went on by direct minimisation, and any error from FEXCP is that first try's.", "known_errors": "Against measurements, this study's HSE06 values (r²SCAN's at metals) were off on average by 0.32 eV (28.4%) in 55 shifts of atoms at interfaces or defects (with the right sign in 50 of the 51 of 0.3 eV or more), 0.33 eV (12.1%) in 16 shifts between layers (with the right sign in 16 of the 16 of 0.3 eV or more) and 0.42 eV (42% of a typical shift of 1 eV) in 38 lines counted from another element's or from a metal's Fermi level. Our marks are 25% with nine right signs in ten for each of the first two groups, and 0.5 eV for the third. By those, the first misses. Without GeO₂'s values, whose miss led us to change Ge's PAW file, the first group was 0.29 eV (26.6%) off, and the first misses. 49 more measured values have no calculated one. A measured peak's assignment to a bonding is itself often inferred, and some were measured on another shell, as Ga's and Ge's 3d. Of the shifts in the first two groups, O's 12 were 0.50 eV (32.1%) off. As a test of the frozen core, HSE06's shifts between gas molecules were set against all-electron ΔSCF in PySCF: O 1s was, on average over 15 shifts, 0.02 eV (1%) off. The oxide's binding energies include this model's interface dipole, and are probably too high: against 18 measurements, such stacks' barriers for electrons in our DFT code's HSE06 were 0.8 eV off on average (25%) with oxidised interfaces and 1.3 eV (42%) with stoichiometric ones, mostly too low. In r²SCAN, in two stacks on Ru, a 4 × 4 mesh of k-points lowered the metal's line by 0.12 to 0.13 eV, which can be most of a metal atom's shift, and six of the oxide's by up to 0.06 eV (6% of a shift of 1 eV). In four stacks, twice the area moved eight of the oxide's lines by −0.07 to +0.12 eV. It raised most those whose hole draws part of an electron into the oxide, as happens where the barrier is low. ", "conventions": "A shift is positive where the binding energy is higher, and counts from a layer's mean line in the clean stack: O 1s from that of the amorphous HfO₂. A mean line is that of the layer's regular inner atoms, with their mean initial state and the mean screening of up to three of them. In the oxide they are those 3 to 5.5 Å from the metal, which screens them more than it would a thick film, and so unevenly that this zero is uncertain by a few tenths of an eV. A shift's initial-state part is that of the core's Kohn–Sham level in the ground state, and its final-state part is the rest, which comes from how the hole is screened. Each binding energy is calculated as a difference from the same line in a gas, and put on an absolute scale by the measured O 1s at 539.9 eV in H₂O (as given in Huang, J. Chem. Theory Comput., 20, 7990, 2024). A shift uses no measured value. Bader charges are our DFT code's, in r²SCAN, without the hole. Atoms keep their numbers in the clean stack. A depth counts from the plane that divides two layers, which an interface's own atoms can lie on either side of.", "mean_lines": [{"line": "O 1s", "layer": "amorphous HfO₂", "inner_atoms": 30, "of_which_a_hole_counts_in_the_mean": 3, "shift_eV": "the zero", "O 1s binding energy from the Fermi level, eV": {"r²SCAN": 529.63, "LAK": 529.6, "PBEsol": 529.84}, "standard_deviation_of_their_initial_state_shifts_in_PBEsol_eV": 0.24, "part of the line that is screening by the other layers, in the continuum model, eV": -0.29}], "atoms_with_a_hole": [{"atom": "O159", "place": "1.9 Å into the amorphous HfO₂ from the electrode's outer plane at interface 1", "bonds_angstrom": {"Hf168": 2.094, "Pt65": 2.143, "Hf184": 2.143, "Hf96": 2.188}, "bader_charge": -1.23, "O 1s shift, eV": {"r²SCAN": 0.1, "LAK": 0.01, "PBEsol": 0.16}, "parts_of_PBEsol's_shift_eV": {"initial_state": 0.93, "final_state": -0.77}, "O 1s binding energy from the Fermi level, eV": {"r²SCAN": 529.73, "LAK": 529.61, "PBEsol": 530.0}, "its_gain_of_electrons_with_the_hole_in_r²SCAN": -0.02}, {"atom": "O76", "place": "2.2 Å into the amorphous HfO₂ from the electrode's outer plane at interface 1", "bonds_angstrom": {"Hf154": 2.084, "Pt74": 2.124, "Hf193": 2.166, "Hf143": 2.528}, "bader_charge": -1.22, "O 1s shift, eV": {"r²SCAN": -0.23, "LAK": -0.3, "PBEsol": -0.2}, "parts_of_PBEsol's_shift_eV": {"initial_state": 0.62, "final_state": -0.82}, "O 1s binding energy from the Fermi level, eV": {"r²SCAN": 529.4, "LAK": 529.31, "PBEsol": 529.64}, "its_gain_of_electrons_with_the_hole_in_r²SCAN": -0.02}, {"atom": "O213", "place": "3.1 Å into the amorphous HfO₂ from the electrode's outer plane at interface 1", "bonds_angstrom": {"Hf184": 2.074, "Hf79": 2.09, "Hf168": 2.326, "Hf185": 2.374}, "bader_charge": -1.37, "O 1s shift, eV": {"r²SCAN": 0.18, "LAK": 0.16, "PBEsol": 0.16}, "parts_of_PBEsol's_shift_eV": {"initial_state": 0.37, "final_state": -0.21}, "O 1s binding energy from the Fermi level, eV": {"r²SCAN": 529.81, "LAK": 529.76, "PBEsol": 530.0}, "its_gain_of_electrons_with_the_hole_in_r²SCAN": 0.0}, {"atom": "O129", "place": "3.4 Å into the amorphous HfO₂ from the electrode's outer plane at interface 1", "bonds_angstrom": {"Hf193": 2.002, "Hf184": 2.019, "Hf95": 2.095}, "bond_angles_degrees": [105, 109, 137], "bader_charge": -1.32, "O 1s shift, eV": {"r²SCAN": -0.24, "LAK": -0.26, "PBEsol": -0.23}, "parts_of_PBEsol's_shift_eV": {"initial_state": -0.22, "final_state": -0.01}, "O 1s binding energy from the Fermi level, eV": {"r²SCAN": 529.39, "LAK": 529.34, "PBEsol": 529.61}, "its_gain_of_electrons_with_the_hole_in_r²SCAN": 0.0}, {"atom": "O148", "place": "4.8 Å into the amorphous HfO₂ from the electrode's outer plane at interface 1", "bonds_angstrom": {"Hf180": 2.036, "Hf205": 2.085, "Hf95": 2.157}, "bond_angles_degrees": [110, 120, 128], "bader_charge": -1.35, "O 1s shift, eV": {"r²SCAN": 0.28, "LAK": 0.3, "PBEsol": 0.24}, "parts_of_PBEsol's_shift_eV": {"initial_state": 0.22, "final_state": 0.02}, "O 1s binding energy from the Fermi level, eV": {"r²SCAN": 529.91, "LAK": 529.91, "PBEsol": 530.08}, "its_gain_of_electrons_with_the_hole_in_r²SCAN": 0.0}, {"atom": "O110", "place": "5.2 Å into the amorphous HfO₂ from the electrode's outer plane at interface 1", "bonds_angstrom": {"Hf120": 2.123, "Hf143": 2.173, "Hf195": 2.231, "Hf204": 2.246}, "bader_charge": -1.35, "O 1s shift, eV": {"r²SCAN": -0.29, "LAK": -0.32, "PBEsol": -0.25}, "parts_of_PBEsol's_shift_eV": {"initial_state": -0.25, "final_state": 0.0}, "O 1s binding energy from the Fermi level, eV": {"r²SCAN": 529.34, "LAK": 529.28, "PBEsol": 529.59}, "its_gain_of_electrons_with_the_hole_in_r²SCAN": 0.0}, {"atom": "O117", "place": "2.3 Å into the amorphous HfO₂ from the electrode's outer plane at interface 2", "bonds_angstrom": {"Hf178": 2.063, "Hf210": 2.073, "Pt14": 2.207}, "bond_angles_degrees": [90, 129, 139], "bader_charge": -1.22, "O 1s shift, eV": {"r²SCAN": -0.5, "LAK": -0.53, "PBEsol": -0.48}, "parts_of_PBEsol's_shift_eV": {"initial_state": 0.42, "final_state": -0.9}, "O 1s binding energy from the Fermi level, eV": {"r²SCAN": 529.13, "LAK": 529.08, "PBEsol": 529.35}, "its_gain_of_electrons_with_the_hole_in_r²SCAN": -0.03}], "agreement_of_the_functionals_on_those_shifts": {"margin": 0.1, "all methods": {"on_each_atom's_sign": {"agree": 6, "disagree": 0, "too_close_to_tell": 1}, "on_each_pair's_order": {"agree": 15, "disagree": 0, "too_close_to_tell": 6}}, "LAK against r²SCAN": {"on_each_atom's_sign": {"agree": 6, "disagree": 0, "too_close_to_tell": 1}, "on_each_pair's_order": {"agree": 16, "disagree": 0, "too_close_to_tell": 5}, "mean_difference": -0.0343, "mean_absolute_difference_as_percent_of_the_mean_size": 15.4, "mean_absolute_difference_in_changes_between_atoms_as_percent_of_their_mean_size": 12.2}, "PBEsol against r²SCAN": {"on_each_atom's_sign": {"agree": 6, "disagree": 0, "too_close_to_tell": 1}, "on_each_pair's_order": {"agree": 15, "disagree": 0, "too_close_to_tell": 6}, "mean_difference": 0.0143, "mean_absolute_difference_as_percent_of_the_mean_size": 12.1, "mean_absolute_difference_in_changes_between_atoms_as_percent_of_their_mean_size": 12.2}}, "PBEsol's initial-state shifts of all the O atoms, with no hole": [{"layer": "amorphous HfO₂", "bonded_to": "two Hf", "atoms": 1, "mean_eV": -0.19}, {"layer": "amorphous HfO₂", "bonded_to": "three Hf", "atoms": 49, "mean_eV": -0.11, "range_eV": [-0.56, 0.42]}, {"layer": "amorphous HfO₂", "bonded_to": "four Hf", "atoms": 30, "mean_eV": 0.12, "range_eV": [-0.35, 0.46]}, {"layer": "amorphous HfO₂", "bonded_to": "three Hf and one Pt", "atoms": 5, "mean_eV": 0.82, "range_eV": [0.6, 1.12]}, {"layer": "amorphous HfO₂", "bonded_to": "two Hf and one Pt", "atoms": 7, "mean_eV": 0.51, "range_eV": [0.4, 0.61]}], "median minutes for one hole on 32 CPUs, with each functional starting from the last one's orbitals": {"PBEsol": 14.4, "r²SCAN": 17.3, "LAK": 15.3}, "run_times": ["single points of the ground state in VASP, in PBEsol, then r²SCAN, then LAK (213 atoms): 6,409 s on 32 vCPUs (AMD EPYC).", "single points with a core hole in VASP, in PBEsol, then r²SCAN, then LAK, 7 runs (213 atoms): 2,325 to 5,171 s each on 32 vCPUs (AMD EPYC, Intel Xeon)."]}